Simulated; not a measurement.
{"property": "capture of carriers at a defect's level", "host": "monoclinic HfO₂", "formula": "HfO2", "space_group": "P2_1/c", "defect": "Sn on a site of Hf next to an interstitial F", "symbol": "Sn_Hf–F_i", "level": "(-1/-2)", "method": "Every value is calculated by DFT, and not measured, in our plane-wave PAW DFT code. Each is under its method's name: the screened hybrid HSE06; DD-r²SCAN, which is r²SCAN with a share of 1/ε∞ = 0.22 of unscreened exact exchange; the middle-range hybrid HISS; or plain r²SCAN, whose gap is too narrow. The cell has 144 sites, on r²SCAN's lattice, with one mean-value k-point and smooth cutoffs centred on 510 eV (HSE06 and HISS) and 570 eV (DD-r²SCAN and r²SCAN). Each charge's start came from a search of many sites, shapes and spins in r²SCAN and HSE06, on an earlier build. HSE06 relaxed those starts. To find two states that a downhill path joins, one charge's structure is then given the other charge and relaxed. Each method relaxed both states at those spins, and followed each along the line through the minima, with closed shells kept unpolarised. Lower electronic states were searched for at both minima's structures, and not at the other points. The points take a looser SCF tolerance than the default, which moved a test's energy by under 0.2 meV. Where the carrier leaves its orbital on the defect, the difference of the two curves is extended as a straight line. Levels have Kumagai and Oba's correction (Phys. Rev. B 89, 195205), and count from that method's own band edges. The ions beyond the cell are added, as a second vibration that a point charge displaces, to the relaxation energies, Huang–Rhys factors, light, barriers and cross-sections. Cross-sections follow Alkauskas, Yan and Van de Walle (Phys. Rev. B 90, 075202), on each method's anharmonic curves. All take HSE06's electron–phonon coupling with the bands within 26 meV of the edge, uncorrected for the cell's charge, and a point charge's Sommerfeld factor at HSE06's harmonic mean mass. That analysis is by our own code. There is no spin–orbit coupling, dispersion term, vibrational entropy or narrowing of the gap by vibrations.", "lab_check": {"result": "This kind missed most of the marks that were set before it was compared with measurements. Only its levels passed. The figures are HSE06's, mostly for Si, Ge and GaN, and no gate oxide or silicon nitride was checked.", "levels": "Passed in HSE06 and DD-r²SCAN, and missed in the other two. 55 of 57 were found, and missed by 0.13 eV on average (10% of the gap), and by up to 0.67. DD-r²SCAN's missed by 0.13, HISS's by 0.18 and r²SCAN's by 0.28. Differences within a host missed by 0.14 eV, which is 90% of their mean size, though those over 0.2 eV had the right sign in 93% of pairs. The only three in oxides (Ga₂O₃ and ZnO) were all about 0.4 eV too shallow (34 to 71% of their depth). HSE06's gaps of GaN and AlN are 8% too narrow, and the other hybrids' 5 to 16% too wide. Oxides' gaps may be further off.", "relaxation_energies": "Missed. 20 were too large by 0.17 eV on average (53% of the measured mean), as an offset and not a factor, and the other hybrids' were larger still. In GaN about 0.07 eV of that comes from how the measured ones are defined. Changes within a host were good to 28%, and those over 0.1 eV had the right sign in 96% of pairs. Ten phonon energies were 37% too low, largely as they leave out the ions beyond the cell.", "light": "Missed. All 16 energies were too low, by 0.45 eV on average (17%; DD-r²SCAN's missed by 12% and HISS's by 11%) and by up to 1.3 in ZnO, though changes over 0.2 eV within a host all had the right sign. Ten widths in GaN were within 11% on average, but their order was unreliable.", "cross_sections": "Missed badly. 30 of 44 got a value. The 16 that release under three times their relaxation energy were off by a median factor of 10, and by up to 10⁵. The other 14 were off by a median factor of about 6,000, and by up to 10¹⁰ or more, nearly all too low, as were all 7 at attractive centres.", "barriers": "Missed. The cross-sections' own had a value for only 11, which missed by 0.02 eV on average, or as much as their size. Of the 16 classical barriers on the curves, 8 were under 0.1 eV, and the rest were 0.12 to 2.3 eV. So a high barrier or a small cross-section here doesn't show that the real capture is slow."}, "known_error": "A random sample, of 69 levels of 25 defects, was repeated in HSE06 in a cell about twice as large, at one k-point. In gaps over 2 eV the levels moved by 0.3% of the gap on average, the relaxation energies by 1.5% of their mean and the barriers by 5% of theirs. In narrower gaps those were 1.3%, 7% and 27%, the last mostly in a few cases. Cross-sections typically moved under twofold, but at worst by over 10⁵ (in Ge). By the later, fuller set of those repeats, about one in nine distances between the minima, and one in seven Huang–Rhys factors, moved by 10% or more. Searching 26 crossings in all coordinates changed their barriers by about 20% of their mean, and lowered 5 by over 0.1 eV. In a small cell, VASP's HSE06 repeated 172 sums of the two relaxation energies to 0.3% of their mean in the wider gaps, and to 0.5% in the narrower. In one more it ended in another electronic state, and was 55% higher. A barrier that rests on an extended curve is rough. Searching 61 defects again, with three times the random moves, found a lower state at 7 of their 183 stable charges (4%).", "definitions": "Q is the mass-weighted distance along the straight line from the higher charge's minimum (x = 0) to the lower's (x = 1). A charge's relaxation energy is its energy at the other's structure above its own minimum. Its phonon energy is from the cell's curvature along Q about that minimum, and its Huang–Rhys factor counts the phonons in its relaxation. A barrier on the curves is the least classical energy at which the two states meet, with the carrier at its band's edge. Tunnelling or a crossing off the line can make a real activation energy far lower, and a repulsive centre's field adds to it. Marcus's is (released − λ)²/4λ, for the mean relaxation energy λ, where the two are within twofold. A capture is inverted if it releases more than the final charge's relaxation energy. Light's energies are vertical ones, between the level and that band's edge. They're given where they lie in the gap and both charges keep the carrier on the defect, and don't show that it glows. A width is at half height, for a Gaussian. It takes one vibration along the line for all those in the cell, and so is narrower than they would give wherever soft and stiff ones both take part. A cross-section is for direct capture by many phonons alone, into one final structure, and is the coefficient over √(3kT/m), with the density-of-states mass. It leaves out capture through excited or hydrogen-like states, other vibrations, Auger capture and light, so a real one can be far larger. The carrier is taken to be in its band, though many oxides trap holes by themselves. A host's atom between the sites, with an empty site beside it, has sometimes just swung aside by about 1 Å, with its bonds whole. A small v is a vacancy.", "notes_with_values_in_HSE06_unless_they_name_another_method": ["In this host HSE06 traps a hole with no defect, about 0.11 eV from its band's edge. So a defect binds one only by as much as its level is deeper than that.", "Some of these results are doubtful; see the notes after them."], "band_gap_eV": {"HSE06": 5.72, "DD-r²SCAN": 6.58, "HISS": 6.58, "r²SCAN": 4.59}, "level_above_valence_band_eV": {"HSE06": 4.7, "DD-r²SCAN": 5.27, "HISS": 5.49, "r²SCAN": 3.92}, "distance_between_the_minima_u½Å": {"HSE06": 2.44, "DD-r²SCAN": 2.57, "HISS": 2.65, "r²SCAN": 2.32}, "longest_move_of_an_atom_Å": {"HSE06": 0.23, "DD-r²SCAN": 0.24, "HISS": 0.26, "r²SCAN": 0.2}, "part_of_each_relaxation_energy_from_ions_beyond_the_cell_eV": 0.28, "states": [{"charge": -1, "net_spin_μB": 0, "structure_in_HSE06": "One F lies between the sites, with 2 Hf at 2.12 to 2.19 Å, 7 O at 2.27 to 2.71 Å and 1 Sn at 2.71 Å. One Sn lies on a 7-fold site of Hf, with 7 O at 2.04 to 2.54 Å. Those two atoms are 2.71 Å apart.", "relaxation_energy_eV": {"HSE06": 1.38, "DD-r²SCAN": 1.48, "HISS": 1.58, "r²SCAN": 1.24}, "phonon_energy_meV": {"HSE06": 43, "DD-r²SCAN": 43, "HISS": 44, "r²SCAN": 42}, "Huang_Rhys_factor": {"HSE06": 29.0, "DD-r²SCAN": 31.0, "HISS": 33.0, "r²SCAN": 26.0}}, {"charge": -2, "net_spin_μB": 1, "structure_in_HSE06": "One F lies between the sites, with 2 Hf at 2.15 to 2.21 Å, 7 O at 2.31 to 2.71 Å and 1 Sn at 2.55 Å. One Sn lies on a 7-fold site of Hf, with 7 O at 2.12 to 2.61 Å and 1 F at 2.55 Å. Those two atoms are 2.55 Å apart.", "relaxation_is_a_rough_one_from_an_extended_curve_in": "r²SCAN", "relaxation_energy_eV": {"HSE06": 1.21, "DD-r²SCAN": 1.28, "HISS": 1.37, "r²SCAN": 1.06}, "phonon_energy_meV": {"HSE06": 37, "DD-r²SCAN": 36, "HISS": 37, "r²SCAN": 36}, "Huang_Rhys_factor": {"HSE06": 29.0, "DD-r²SCAN": 31.0, "HISS": 33.0, "r²SCAN": 25.0}}], "electron_capture": {"reaction": "Sn_Hf–F_i(-1) + e⁻ → Sn_Hf–F_i(-2)", "centre": "repulsive", "energy_released_eV": {"HSE06": 1.02, "DD-r²SCAN": 1.31, "HISS": 1.09, "r²SCAN": 0.67}, "barrier_rests_on_an_extended_curve_in": "r²SCAN", "barrier_on_the_curves_eV": {"HSE06": 0.01, "DD-r²SCAN": 0.0, "HISS": 0.02, "r²SCAN": 0.04}, "Marcus's_barrier_eV": {"HSE06": 0.01, "DD-r²SCAN": 0.0, "HISS": 0.03, "r²SCAN": 0.05}, "absorbed_light_that_frees_the_carrier_eV": {"HSE06": 2.39, "DD-r²SCAN": 2.79, "HISS": 2.67, "r²SCAN": 1.91}, "direct_multiphonon_cross_section_at_300_K_cm²": {"HSE06": 3.2e-16, "DD-r²SCAN": 5.2e-16, "HISS": 2.5e-16, "r²SCAN": 9e-17}, "its_range_among_the_hybrids_in_decades": 0.3, "in_HSE06": {"coupling_eV_per_u½Å": 0.056, "coupling_taken_at": "Sn_Hf–F_i(-2)", "Sommerfeld_factor_at_300_K": 0.009, "coefficient_at_300_K_cm³_per_s": 3e-09, "cross_section_cm²": {"150 K": 8.7e-17, "450 K": 5.3e-16}, "its_activation_energy_near_300_K_eV": 0.04}}, "hole_capture": {"reaction": "Sn_Hf–F_i(-2) + h⁺ → Sn_Hf–F_i(-1)", "centre": "attractive", "energy_released_eV": {"HSE06": 4.7, "DD-r²SCAN": 5.27, "HISS": 5.49, "r²SCAN": 3.92}, "barrier_on_the_curves_eV": {"HSE06": "over 2.5", "DD-r²SCAN": "over 2.5", "HISS": "over 2.5"}, "Marcus's_barrier_eV": {"HSE06": 2.26, "DD-r²SCAN": "over 2.5", "HISS": "over 2.5", "r²SCAN": 1.67}, "emitted_light_eV": {"HSE06": 3.33, "DD-r²SCAN": 3.79, "HISS": 3.91, "r²SCAN": 2.68}, "its_width_at_0_K_eV": {"HSE06": 0.58, "DD-r²SCAN": 0.6, "HISS": 0.61, "r²SCAN": 0.56}, "absorbed_light_that_frees_the_carrier_eV": {"DD-r²SCAN": 6.55}, "doubts_on_the_cross_section": "In HSE06 the capture releases over three times its relaxation energy, where one vibration gives far too little, and other routes usually take over. An attractive centre often captures much faster through its hydrogen-like states.", "direct_multiphonon_cross_section_at_300_K_cm²": {"HSE06": "under 1e-24", "DD-r²SCAN": "under 1e-24", "HISS": "under 1e-24", "r²SCAN": "under 1e-24"}, "in_HSE06": {"coupling_eV_per_u½Å": 0.0058, "coupling_taken_at": "Sn_Hf–F_i(-1)", "Sommerfeld_factor_at_300_K": 30.0}}, "agreement_between_methods": {"the_level_lies": {"in the gap's upper half": "HSE06, DD-r²SCAN, HISS and r²SCAN"}, "the_lower_barrier_on_the_curves_is": {"the electron's": "HSE06, DD-r²SCAN, HISS and r²SCAN"}, "the_electron's_capture_is": {"not inverted": "HSE06, HISS and r²SCAN", "inverted": "DD-r²SCAN"}, "the_hole's_capture_is": {"inverted": "HSE06, DD-r²SCAN, HISS and r²SCAN"}, "range_of_λ_among_the_hybrids_as_percent_of_its_mean": 13}, "atoms_in_HSE06": {"orbital_that_takes_the_carrier": "By Löwdin's projections at x = 0.5 and one k-point, which can make like atoms differ, it has 46% on Sn1 (mostly s), 7% on O3 (mostly p) and 6% on O2 (mostly p), and 3% on the half of the atoms that is furthest from the defect.", "bonds_and_near_distances_that_change_most_Å_from_-1_to_-2": ["O5–Sn1 2.145 → 2.404", "O3–Sn1 2.087 → 2.310", "Hf4–O3 2.363 → 2.184", "O6–Sn1 2.223 → 2.357", "O2–Sn1 2.052 → 2.150", "Hf3–O5 2.275 → 2.190"], "columns": "atom | place at x = 0, in Å from the defect's middle | move to x = 1, in Å | moments at x = 0 and 1, in μB | Bader charges likewise", "nearest_atoms": ["F1 | -1.22 -0.17 0.56 | 0.05 0.00 -0.04 | 0.00 0.01 | -0.81 -0.82", "Sn1 | 1.22 0.17 -0.56 | -0.09 -0.01 0.04 | 0.00 0.41 | 2.60 2.08", "O1 | -0.15 -1.24 -1.12 | -0.05 -0.11 -0.07 | 0.00 0.06 | -1.32 -1.33", "O2 | 0.25 1.80 0.21 | -0.04 0.14 0.01 | 0.00 0.08 | -1.33 -1.33", "O3 | 1.92 -1.14 0.91 | 0.06 -0.17 0.14 | 0.00 0.10 | -1.38 -1.39", "O4 | 0.51 0.92 -2.38 | -0.02 0.01 -0.02 | 0.00 0.04 | -1.35 -1.35", "Hf1 | -2.00 -0.17 2.53 | 0.02 0.00 -0.01 | 0.00 0.00 | 2.79 2.78", "O5 | 2.81 1.33 -1.41 | 0.11 0.09 -0.11 | 0.00 0.04 | -1.39 -1.40", "Hf2 | -1.54 -2.26 0.03 | 0.00 -0.02 -0.01 | 0.00 0.01 | 2.79 2.77", "O6 | 2.44 -1.30 -1.70 | 0.05 -0.05 -0.02 | 0.00 0.04 | -1.39 -1.39", "O7 | -2.79 1.39 1.21 | 0.01 -0.01 -0.01 | 0.00 0.00 | -1.39 -1.39", "O8 | -0.97 -1.92 2.08 | 0.02 0.00 -0.01 | 0.00 0.00 | -1.35 -1.35", "O9 | -3.29 -1.26 0.97 | 0.02 0.01 0.00 | 0.00 0.00 | -1.40 -1.40", "O10 | 2.52 1.37 1.26 | 0.02 0.02 0.03 | 0.00 0.04 | -1.39 -1.39", "Hf3 | 1.72 2.41 -3.08 | 0.02 -0.01 0.00 | 0.00 0.01 | 2.77 2.76", "Hf4 | 0.84 -2.80 2.20 | 0.03 0.01 0.00 | 0.00 0.01 | 2.75 2.75"]}, "curves_in_HSE06": {"columns": "x | Q in u½Å | the cell's energy in eV above its own minimum, of Sn_Hf–F_i(-1) | of Sn_Hf–F_i(-2). Brackets mark a point that the curve leaves out, as one charge's electrons are changing their state there or before it, and a dash one that wasn't obtained.", "points": ["-1.21 | -2.96 | 2.638 | –", "-0.93 | -2.27 | 1.431 | –", "-0.64 | -1.56 | 0.628 | –", "-0.34 | -0.83 | 0.163 | (1.431)", "0.00 | 0.00 | 0.000 | 0.922", "0.25 | 0.61 | 0.078 | 0.539", "0.50 | 1.22 | 0.299 | 0.243", "0.75 | 1.83 | 0.641 | 0.061", "1.00 | 2.44 | 1.091 | 0.000", "1.38 | 3.37 | 1.953 | 0.137", "1.80 | 4.39 | 3.117 | 0.593", "2.23 | 5.45 | 4.554 | 1.394", "2.69 | 6.58 | 6.311 | 2.597"]}, "host_crystal": {"primitive_cell_Å": ["5.1136 0.0000 -0.0068", "0.0000 5.1816 0.0000", "-0.8647 0.0000 5.2237"], "supercell_matrix": [[-1, 2, -1], [1, 2, 1], [2, -1, -1]], "nearest_image_Å": 12.4, "means_over_directions_in_r²SCAN": {"optical_permittivity": 4.55, "static_permittivity": 17.6, "mean_longitudinal_optical_phonon_meV": 83}, "masses_of_one_band_and_valley_in_HSE06": {"electron": {"density_of_states": 1.6, "harmonic_mean": 1.3}, "hole": {"density_of_states": 3.1, "harmonic_mean": 2.7}}}, "notes_on_the_results": {"notes_with_values_in_HSE06_unless_they_name_another_method": ["This Sn_Hf–F_i(-1) lies 0.13 eV above the lowest that was found at that charge, and so is metastable. The level between the two charges' lowest states is at 4.83 eV from the valence band's edge.", "Sn_Hf–F_i(-2) is never the lowest charge (a negative U), by at least 0.30 eV: -1 and -3 are equal at 4.54 eV from the valence band's edge."]}, "run_times": ["HSE06 relaxation and search for lower electronic states in our DFT code, 4 runs (145 atoms): 32 to 51 s each on one H100.", "HSE06 in our DFT code: both charges' relaxations, the points of both curves, and the searches for lower electronic states (145 atoms): 213 s on one H100.", "HSE06 relaxation of the perfect supercell, and band edges in the primitive cell, in our DFT code (144 atoms): 19 s on one H200.", "HSE06 electron–phonon couplings with the band edges in our DFT code (145 atoms): 168 s on one H100.", "DD-r²SCAN in our DFT code: both charges' relaxations, the points of both curves, and the searches for lower electronic states (145 atoms): 304 s on one H100.", "DD-r²SCAN relaxation of the perfect supercell, and band edges in the primitive cell, in our DFT code (144 atoms): 26 s on one H200.", "HISS in our DFT code: both charges' relaxations, the points of both curves, and the searches for lower electronic states (145 atoms): 292 s on one H100.", "HISS relaxation of the perfect supercell, and band edges in the primitive cell, in our DFT code (144 atoms): 49 s on one H200.", "r²SCAN in our DFT code: both charges' relaxations, the points of both curves, and the searches for lower electronic states (145 atoms): 1,045 s on 32 vCPUs (Intel Xeon 6975P-C).", "r²SCAN relaxation of the perfect supercell, and band edges in the primitive cell, in our DFT code (144 atoms): 21 s on 32 vCPUs (AMD EPYC)."]}